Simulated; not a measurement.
{"formula": "Cr2TiO5", "space_group": "Cmcm", "property": "relaxed structure and formation energy", "method": {"name": "r²SCAN+U (U = 1 eV on Cr and 1.4 eV on Ti)", "program": "dft", "known_error": "On oxides and halides with a U in our tests, it missed measured formation enthalpies by 0.03 eV per atom and volumes by 1% on average. Its competing phases and elements may have used any of our builds. Put on one zero, their energies agreed within 0.13 meV per atom in nine of ten, but about one magnetic run in fifty ended in another state."}, "notes": ["A learned potential took the relaxation's first steps, and DFT finished it. No distortion of lower symmetry was looked for, except any that an order of spins or orbitals brings, so the crystal may be unstable against one.", "The hull is built from a list of measured and predicted phases of these elements, in the same method. Most of those were relaxed by a learned potential and then loosely by DFT, which in a few left the potential's cell as it was.", "The energies of the metals with a U, and of O₂, F₂ and Cl₂, each have a shift that is fitted to measured formation enthalpies.", "A label such as O1 counts that element's sites, in the structure's order.", "The formation energy is relative to Cr's fitted energy, Ti's fitted energy and O₂'s fitted energy.", "In our tests on oxides, the gap in r²SCAN with a U missed measured ones by 0.5 eV on average, and was about as often too wide as too narrow.", "r²SCAN+U can choose the wrong magnetic order, or give one to a crystal that really has none."], "structure": {"cell": {"a": 3.831, "b": 9.549, "c": 9.668}, "sites": [["Cr", "8f", 0, 0.1431, 0.0583], ["Ti", "4c", 0, 0.8094, 0.25], ["O", "4c", 0, 0.2436, 0.25], ["O", "8f", 0, 0.0501, 0.6199], ["O", "8f", 0, 0.314, 0.5685]], "relaxed_in": "r²SCAN+U (U = 1 eV on Cr and 1.4 eV on Ti)", "before_relaxation": {"source": "a calculated one from the Open Quantum Materials Database", "space_group": "Cmcm", "cell": {"a": 3.841, "b": 9.63, "c": 9.714}, "sites": [["Cr", "8f", 0, 0.143, 0.0588], ["Ti", "4c", 0, 0.8074, 0.25], ["O", "4c", 0, 0.243, 0.25], ["O", "8f", 0, 0.0502, 0.621], ["O", "8f", 0, 0.3141, 0.5693]]}}, "values": {"formation_energy_eV_per_atom": -2.679, "energy_above_hull_meV_per_atom": 43, "band_gap_eV": 1.84, "gap_is_direct": true, "least_direct_gap_eV": 1.84, "density_g_per_cm3": 4.35, "volume_Å3_per_atom": 11.05, "magnetic_order": "ferromagnetic", "kind_of_order_is_decided_in_this_method": true, "net_moment_μB_per_formula_unit": 6.0, "dimensions_of_bonding": 3, "is_polar": false, "nearest_neighbours_Å": {"Ti–O": 1.84, "Cr–O": 1.94}, "neighbours": {"Cr": "6 O at 1.94 to 2.09 Å [CrO₆ octahedron, angles 80 to 101°]", "Ti": "6 O (2 at 1.84, 2 at 2.02 and 2 at 2.11 Å)", "O1": "2 Ti at 2.02 Å and 2 Cr at 2.09 Å", "O2": "1 Ti at 1.84 Å and 2 Cr at 1.94 Å", "O3": "3 Cr (2 at 1.96 and 1 at 2.04 Å) and 1 Ti at 2.11 Å"}, "shortest_distances_of_other_pairs_Å": {"Cr–Cr": 2.96, "Cr–Ti": 3.01, "Ti–Ti": 3.83}, "lowest_mixture_of_other_formulas": [{"formula": "Cr2O3", "space_group": "R-3c", "share_of_atoms": 0.625, "formation_energy_eV_per_atom": -2.375, "structure_is_from": "the Materials Project"}, {"formula": "TiO2", "space_group": "I4_1/amd", "share_of_atoms": 0.375, "formation_energy_eV_per_atom": -3.301, "structure_is_from": "the Materials Project"}], "energy_above_that_mixture_meV_per_atom": 43}, "notes_on_the_results": {"notes": ["Through its 6 O, Cr shares edges with 3 Cr and 3 Ti, and corners with 3 Cr (Cr–O–Cr 125 to 155°) and 1 Ti. Through its 6 O, Ti shares edges with 6 Cr, and corners with 2 Cr and 2 Ti (Ti–O–Ti 144°).", "The TiO₂ in the mixture lies 8 meV per atom below its usual form, which is in space group P4_2/mnm (COD 9001681).", "Another structure of this formula, one from the Materials Project in space group C2/c, lies 12 meV per atom above the crystal.", "The relaxed crystal is itself among the listed phases, one from OQMD.", "The gap depends on the magnetic order: on the k-points of the final runs in r²SCAN+U, an order with opposed spins at +3.7 meV per Cr has a gap about 0.3 eV wider than the given order's.", "Occupations of the d shells' natural orbitals, out of 1 for each spin, with U = 1 eV on Cr and 1.4 eV on Ti: Cr, majority 0.98 × 2, 0.97, 0.32, 0.31 and minority 0.23 × 2, 0.10, 0.09 × 2; Ti, majority 0.31, 0.26, 0.22, 0.21, 0.16 and minority 0.29, 0.25, 0.17, 0.15 × 2.", "The band gap is direct, at the zone-boundary point k = (0, 1, 0). Both edges of the gap belong to the majority spin. Here k is in the reciprocal axes of the conventional cell."]}, "run_times": {"relaxation_and_ground_state": ["The learned potential PET-OMat, first guess at the structure, which DFT may not use (16 atoms): 10 s on 4 vCPUs (AMD EPYC).", "r²SCAN+U single point, 15 runs: from 8 s (16 atoms, 48 k-points, light settings) to 62 s (32 atoms, 120 k-points, spin-polarised) on 4 vCPUs, summing to 4.8 min.", "r²SCAN+U single point, 5 runs (spin-polarised, light settings): from 16 s (32 atoms, 54 k-points) to 42 s (64 atoms, 36 k-points) on 16 vCPUs (AMD EPYC), summing to 1.8 min.", "r²SCAN+U relaxation (16 atoms, 48 k-points, spin-polarised, 6 steps): 9 s on 16 vCPUs (Intel Xeon).", "r²SCAN+U relaxation (32 atoms, 24 k-points, spin-polarised, 5 steps): 24 s on 4 vCPUs (Intel Xeon 6975P-C).", "r²SCAN+U single point with band energies, 2 runs (16 atoms, 240 k-points, spin-polarised): 18 s (bands at 4 k-points) and 39 s (bands at 84 k-points) on 4 vCPUs.", "Together these used 57 vCPU-minutes."]}}